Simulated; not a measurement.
{"formula": "Rh2B", "space_group": "Pnma", "property": "electron–phonon coupling and superconductivity", "method": {"name": "Harmonic phonons and their coupling to the electrons by linear response in r²SCAN, without spin–orbit coupling, and then the isotropic Eliashberg equations, with an assumed μ* of 0.13, the conventional value (arXiv:cond-mat/9604124), which we take at the phonons' root mean square energy", "program": "dft", "known_error": "In our tests on 39 superconductors it gave 0.3 to 5.5 times the measured transition temperature, and typically 1.3 times, on 20 its λ was typically 1.5 times the value inferred from experiment, and a few metals that hardly superconduct, or don't, got transitions of up to 12 K."}, "notes": ["The mesh of phonons stands for a supercell 11 Å wide. The electrons' smearing of 0.4 eV, with which the phonons were calculated, can hide a weak charge-density wave. For the sums over the Fermi surface, the phonons and their coupling were interpolated onto a much denser mesh.", "Our own script gets the gap at 0 K, which is Δ and not 2Δ, from the isotropic transition by Mitrović's fit, the coherence length from that gap, and the penetration depth from λ and the plasma energy, as means over directions for a crystal without defects."], "caution": "The crystal's structure or ground state is in some doubt; see the notes after the results.", "structure": {"cell": {"a": 5.284, "b": 3.812, "c": 6.836}, "sites": [["Rh", "4c", 0.0017, 0.25, 0.1476], ["Rh", "4c", 0.1204, 0.25, 0.5989], ["B", "4c", 0.227, 0.25, 0.8979]], "relaxed_in": "r²SCAN", "starting_structure": "a calculated one from the Materials Project"}, "values": {"electron_phonon_coupling_lambda": 0.56, "lambda_by_the_element_that_moves": {"Rh": 0.49, "B": 0.07}, "three_lowest_branches_share_of_lambda_percent": 28, "most_strongly_coupled_share_of_the_zone_that_gives_half_of_lambda_percent": 44, "superconducting_temperature_K": 1.9, "superconducting_temperature_at_other_mu_star_K": {"0.10": 2.9, "0.16": 1.1}, "superconducting_temperature_anisotropic_K": 2.0, "superconducting_temperature_by_mcmillans_formula_K": 2.2, "superconducting_temperature_by_allen_and_dynes_formula_K": 2.3, "superconducting_gap_meV": 0.29, "gap_spread_percent": 41, "london_penetration_depth_nm": 75, "coherence_length_nm": 120, "sommerfeld_coefficient_with_phonon_enhancement_mJ_per_K2_per_mol_of_formula_units": 7.7, "states_of_both_spins_at_fermi_level_per_eV_per_atom": 0.7, "plasma_energy_eV": 3.3, "root_mean_square_fermi_speed_1e6_m_per_s": 0.26, "coupling_weighted_logarithmic_mean_phonon_energy_meV": 16, "coupling_weighted_root_mean_square_phonon_energy_meV": 23, "lambda_times_mean_square_phonon_energy_meV2": 290, "phonon_energy_below_which_half_of_lambda_lies_meV": 16, "highest_phonon_energy_meV": 72}, "ground_state": {"method": "r²SCAN", "program": "dft", "energy_above_hull_meV_per_atom": 83, "magnetic_order": "none"}, "notes_on_the_results": {"notes": ["The anisotropic transition temperature is from equations that let the gap vary over the Fermi surface, and follow the density of states away from the Fermi level. At a quarter of that temperature, the middle 90% of the states at the Fermi level have gaps of 0.24 to 0.37 meV, a spread of 41% of their mean.", "With an eighth of the points on the mesh for the Fermi surface, λ comes out within 1%, and the transition within 0.1 K. The density of states on the mesh for the Fermi surface is 3% below the converged one, so λ is probably about as much too low. The figure that is given for the states at the Fermi level is the converged one, and not the mesh's. The phonons' own mesh wasn't refined. At q = (0, 0, 0.5), q = (0, 0.5, 0), q = (0, 0.5, 0.5), q = (0.5, 0, 0.5), q = (0.5, 0.5, 0) and q = (0.5, 0.5, 0.5) in the reciprocal axes of the cell that is given, where a distortion would double the primitive cell, the phonons are merely interpolated, so an instability there could be missed.", "The remaining notes are on the crystal's structure and ground state.", "The crystal lies 83 meV per atom above another structure of this formula, one from our own calculations in space group P2_1/m."]}, "run_times": {"this_property": ["r²SCAN single point, 2 runs (12 atoms): 7 s (72 k-points) and 22 s (630 k-points) on 4 vCPUs (AMD EPYC).", "r²SCAN relaxation (12 atoms, 280 k-points, 3 steps): 4 s on 16 vCPUs (AMD EPYC).", "r²SCAN DFPT electron–phonon coupling with its ground state, Boltzmann resistivity and Eliashberg equations (12 atoms, 324 k-points, 12-point q-mesh, 6,144-point fine k- and q-mesh): 2.1 h on 60 vCPUs (Intel Xeon).", "Together these used 129 vCPU-hours."]}}